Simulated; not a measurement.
{"formula": "Cu2CdGeSe2S2", "space_group": "Fmm2", "property": "point defect", "of": {"defect": "Sb on Ge's site"}, "method": {"name": "HSE06 supercell at one k-point, with the atoms held where r²SCAN left them after a search in PBEsol, and corrected for its size", "program": "VASP 6.6.1, with our DFT code for the band gap and the permittivities, and pydefect 0.10.1 for the correction"}, "notes": ["Only the nearest neighbours are listed, so longer bonds may be left out.", "The remaining notes are on the crystal's structure and ground state.", "r²SCAN puts Cu's and Ag's filled d levels too high, so such a compound's gap is typically 0.6 to 1.1 eV too narrow, and can close."], "caution": "Some of these results are doubtful; see the notes after them.", "values": {"host_band_gap_eV": 1.22, "stable_charges": [1, 0, -1], "transition_levels": [{"charges": "+1/0", "above_valence_band_eV": 0.86, "below_conduction_band_eV": 0.36}, {"charges": "0/-1", "above_valence_band_eV": 1.16, "below_conduction_band_eV": 0.06}]}, "structure": {"cell": {"a": 7.944, "b": 7.976, "c": 10.792}, "sites": [["Cu", "8b", 0.25, 0.25, 0], ["Cd", "4a", 0, 0, 0.228], ["Ge", "4a", 0, 0, 0.7329], ["Se", "8c", 0, 0.2324, 0.8714], ["S", "8d", 0.2248, 0, 0.6024]], "relaxed_in": "r²SCAN", "starting_structure": "a calculated one from the Open Quantum Materials Database"}, "ground_state": {"method": "r²SCAN", "program": "our DFT code", "energy_above_hull_meV_per_atom": 16, "magnetic_order": "none"}, "notes_on_the_results": {"notes": ["Charges from +1 to −1 were calculated, in a supercell of 48 atoms whose images lie 10.4 Å apart. There, at one mean-value k-point, away from Γ, VASP relaxed eleven defect structures with PBEsol, and then, with r²SCAN, the best at each charge that the defect held. A relaxation stops, often at its first step in the second functional, once it is predicted to gain under 4 meV more in the first or 8 meV in the second, and that gain is counted. One that runs out of steps may have up to 50 meV left. The size correction (after Kumagai and Oba) uses a static permittivity of 11.3 to 11.8 by axis, from our DFT code's perturbation theory with r²SCAN. That functional gives this crystal a direct gap of only 0.48 eV, so the permittivity is a rough one, from a coarse k-mesh that avoids the points of high symmetry.", "VASP then ran HSE06 on three of the defect's structures and on the perfect cell, with the atoms held. Those are the states that were stable in r²SCAN or might become so, and the hybrid hasn't tested any other charge. The valence-band top is the perfect cell's highest level, moved by r²SCAN's step from its k-point to the true top, and the gap of 1.2 eV is HSE06's by our DFT code.", "As the Fermi level rises through the gap, the defect's charge goes from +1 to 0, then −1. (+1/0) lies 0.86 eV above the valence-band top and 0.36 eV below the conduction-band bottom. (0/−1) lies 1.16 eV above the valence-band top and 0.06 eV below the conduction-band bottom.", "Counting from the valence-band top, the study from r²SCAN's energies, in the same gap, has (+1/0) at 0.82 eV; (0/−1) at 1.17 eV.", "At a charge of +1, it has 2 S at 2.46 Å and 2 Se at 2.56 Å, where Ge had 2 S at 2.27 Å and 2 Se at 2.38 Å. At a charge of 0, with one unpaired electron and 75% of the atoms' spin on two S, two Se and one Sb, it has 2 S at 2.55 to 2.58 Å and 2 Se at 2.64 Å, where Ge had 2 S at 2.27 Å and 2 Se at 2.38 Å. At a charge of −1, it has 2 S at 2.62 to 2.68 Å and 2 Se at 2.66 Å, where Ge had 2 S at 2.27 Å and 2 Se at 2.38 Å, and lies 0.3 Å off the site.", "Not every starting structure settled in the search for a distortion that traps an electron at a charge of +1, so a lower state at a charge of 0 may have been missed.", "The level (0/−1) lies so near the conduction-band bottom that the charge −1 may not be stable."], "on_the_method": {"known_error": "Twenty donors' levels were 0.13 eV from measured ones on average, but the eight deeper than 0.1 eV were 0.3 off and the worst 1.2."}}, "run_times": {"this_property": ["Our DFT code, r²SCAN single point (8 atoms, 4×4×4 k-mesh): 10 s on 4 vCPUs (Intel Xeon).", "Our DFT code, HSE06 single point with band energies (8 atoms, 5×5×5 k-mesh, bands at 2 k-points): 1.7 min on 16 vCPUs (Intel Xeon).", "Our DFT code, r²SCAN single point with band energies (8 atoms, 5×5×5 k-mesh, bands at 4 k-points): 13 s on 4 vCPUs (Intel Xeon).", "Our DFT code, r²SCAN DFPT permittivity and Born charges with their ground state (8 atoms, 4×4×4 k-mesh): 14 min on 4 vCPUs (Intel Xeon).", "Our DFT code, r²SCAN DFPT Γ-point phonons with their ground state (8 atoms, 4×4×4 k-mesh): 67 s on 16 vCPUs (Intel Xeon).", "pydefect, finite-size charge corrections, 12 runs: 2 to 3 s each on 4 vCPUs, summing to 25 s.", "Its runs, timed or not, include those on the perfect crystal, and the semilocal search for the defect's structures."]}}